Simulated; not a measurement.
{"formula": "ScPd2Sn", "space_group": "Fm-3m", "property": "surface energy and work function", "of": {"face": "(1 0 0)", "termination": "half a plane of Pd, with ScSn at 1.63 Å beneath it as cut"}, "method": {"name": "r²SCAN on a slab", "program": "dft", "known_error": "In our r²SCAN tests, work functions were 0.2 eV too low on average and up to 0.7 (37 faces of 16 crystals), and five elements' mean surface energies within 21% of measurement; compounds' are untested."}, "notes": ["The surface stress is rough: in our test on one face of a metal, it went from 0.8 to 1.9 N/m with the mesh and the thickness.", "The cut leaves half of one plane on each side, and a face that ends in a whole plane can have very different values.", "The cut breaks 18.7 Pd–Pd (3.27 Å), 18.7 Pd–Sn (2.83 Å), 18.7 Sc–Pd (2.83 Å) and 9.4 Sc–Sn (3.27 Å) bonds per nm², for the two new faces together.", "The slab is bare and stoichiometric. A learned potential (PET-OMat) chose its cut and starting positions, from which r²SCAN relaxed it. A reconstruction may have been missed, and no other thickness was tried.", "The values leave out spin–orbit coupling."], "structure": {"cell": {"a": 6.539}, "sites": [["Sc", "4a", 0, 0, 0], ["Pd", "8c", 0.25, 0.25, 0.25], ["Sn", "4b", 0.5, 0.5, 0.5]], "relaxed_in": "r²SCAN", "starting_structure": "a measured one from the Crystallography Open Database", "slab": {"atoms": 40, "thickness_A": 16.3, "surface_cell": {"a": 4.62, "b": 9.25, "gamma": 90.0}}}, "values": {"surface_energy_J_per_m2": 1.46, "work_function_eV": 4.23, "tensile_surface_stress_averaged_over_directions_N_per_m": 1.6, "outer_atoms_move_out_from_slab_middle_A": {"Pd": -0.29}}, "ground_state": {"method": "r²SCAN", "program": "dft", "energy_above_hull_meV_per_atom": 0, "magnetic_order": "none"}, "notes_on_the_results": {"notes": ["Another cut of this face gives 1.43 J/m², as the mean of its two sides."]}, "run_times": {"this_property": ["The learned potential PET-OMat, first guess at the structure, which DFT may not use (4 atoms): 8 s on 4 vCPUs (Intel Xeon).", "The learned potential PET-OMat, screening and relaxations of candidate slabs, 3 runs (at most 112 atoms): from 25 s (1 face) to 56 s (8 faces) on 16 vCPUs, summing to 1.9 min.", "r²SCAN relaxation in a fixed cell (28 atoms, 48 k-points, cell with vacuum, 5 steps): 5.1 min on 4 vCPUs (Intel Xeon Platinum 8375C).", "r²SCAN single point, 3 runs: from 48 s (4 atoms, 3,132 k-points) to 3.5 min (28 atoms, 108 k-points, cell with vacuum) on 4 vCPUs, summing to 5.9 min.", "r²SCAN relaxation in a fixed cell, 4 runs (cell with vacuum): from 10 s (16 atoms, 64 k-points, 5 steps) to 88 s (32 atoms, 40 k-points, 4 steps) on 16 vCPUs, summing to 2.7 min.", "r²SCAN single point, 3 runs: from 52 s (4 atoms, 2,592 k-points) to 70 s (16 atoms, 144 k-points, cell with vacuum) on 4 vCPUs (Intel Xeon), summing to 3.0 min.", "r²SCAN single point, 4 runs: from 15 s (20 atoms, 144 k-points, cell with vacuum) to 44 s (40 atoms, 72 k-points, cell with vacuum) on 16 vCPUs (AMD EPYC), summing to 1.9 min.", "Together these used 2.7 vCPU-hours.", "These runs were for 5 cuts of its faces together."]}}